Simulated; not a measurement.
{"formula": "Ti5Ga2Si2", "space_group": "Cmce", "property": "plasma frequency and Fermi velocity", "method": {"name": "r²SCAN", "program": "The DFT code and BoltzTraP2 26.3.1", "known_error": "In our tests on 28 metals, its plasma frequencies missed the measured ones by 13% in the median and were mostly too high, most of all in the magnets Fe and FeSn, at 1.7 and 2.6 times the measured."}, "notes": ["BoltzTraP2 interpolated the bands from 823 irreducible k-points. The sums over the Fermi surface are at 300 K, without spin–orbit coupling. The plasma frequency is Drude's, unscreened. All electrons are taken to have one mean free path λ, which isn't calculated. Correlations that make electrons heavier are left out."], "structure": {"cell": {"a": 12.877, "b": 6.701, "c": 6.64}, "sites": [["Ti", "4a", 0, 0, 0], ["Ti", "16g", 0.1298, 0.177, 0.3241], ["Ga", "8d", 0.213, 0, 0], ["Si", "8f", 0, 0.126, 0.6262]], "relaxed_in": "r²SCAN", "starting_structure": "a calculated one from the Alexandria database"}, "values": {"plasma_frequency_eV": 2.37, "rms_fermi_velocity_1e5_m_per_s": 2.2, "resistivity_times_mean_free_path_1e-16_ohm_m2": 20.7, "lowest_plasma_frequency_eV": 1.43, "highest_plasma_frequency_eV": 2.82, "resistivity_times_mean_free_path_along_best_axis_1e-16_ohm_m2": 15.0, "resistivity_times_mean_free_path_along_worst_axis_1e-16_ohm_m2": 46.8}, "ground_state": {"method": "r²SCAN", "program": "dft", "energy_above_hull_meV_per_atom": 68, "magnetic_order": "none"}, "notes_on_the_results": {"notes": ["The plasma frequency is 2.82 eV along c, 2.61 along b and 1.43 along a, with a root mean square of 2.37. On their own k-mesh, these sums have 0.70 states per eV and atom at the Fermi level.", "The resistivity times λ is 15.0 × 10⁻¹⁶ Ω m² along c, 17.6 along b and 46.8 along a, with a harmonic mean of 20.7."]}, "run_times": {"this_property": ["r²SCAN single point with band energies, 7 runs (18 atoms, 144 k-points): from 19 s (bands at 137 k-points) to 72 s (bands at 823 k-points) on 16 vCPUs, summing to 5.2 min.", "BoltzTraP2, band interpolation and Boltzmann transport, 4 runs (18 atoms): from 3 s (9 bands, 58 irreducible k-points) to 5 s (10 bands, 823 irreducible k-points) on 4 vCPUs (AMD EPYC), summing to 15 s.", "Together these used 84 vCPU-minutes."]}}